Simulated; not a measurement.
{"material": "amorphous SiO₂/largely crystalline HfO₂ with an oxide layer of 75% Ga and 25% Ba", "family": "dipole layers between amorphous silica and largely crystalline hafnia", "design": {"dopant": "Ga", "codopant": "Ba", "share": 25}, "added_cations_1e14_per_cm2": {"Ba": 1.81, "Ga": 5.44}, "method": "Learned potentials made this structure. NEP89 quenched the two films, and PET-MAD relaxed them, and then, with every mass set to 25 u, melted the middle of the stack at 5000 K, held it at 3200 K for 4.5 ps, cooled it to 1400 K in 9 ps and then to 100 K, and relaxed it. r²SCAN at 500 eV (PAW, Γ point, dipole correction) then relaxed it for up to 12 steps, towards 0.12 eV/Å. Atoms tagged 0 stayed where the potentials put them, and those tagged 2 moved as one body. The undoped stacks' and crystalline oxides' values were calculated beforehand in the DFT code, with the same PAW files. A threshold shift is the vacuum step of a blank, which is the same stack with a layer of HfO₂, less this stack's.", "check_against_measurements": "This method missed its check: for six elements, differences between mean shifts were 0.32 V off, where 0.25 was allowed and predicting no change gives 0.44. That supports a large change's direction, and not its size. The other quantities are unchecked. No measured shift was compared for Ba. No measured shift was compared for Ga.", "limits": "There is no silicon channel, gate metal or fixed charge, and the layer was put at the interface by hand. The potentials have no explicit long-range electrostatics. PET-MAD's energies favour large dipoles more than r²SCAN's do, so it probably exaggerates differences between layers. The slab's free faces can set its gap. The melt's height is fixed by an assumed volume for each oxide, which the added thickness mostly repeats.", "note": "This is one small glass. Its step scatters from glass to glass by 0.6 to 1.2 V, depending on the layer, so only the mean of many is a prediction. A state's shares are as the DFT code divides it among the atoms, and another division would give other shares.", "zero_of_the_shifts": "The blank only adds HfO₂ to HfO₂, which should shift nothing, yet its vacuum step lies 0.26 ± 0.05 V from that of the stack with no layer, for an unknown cause. So the zero of these shifts is unsure by about that much, and those from the blank were mostly more negative than the measured ones.", "threshold_shift_of_all_cells_V": {"mean": -0.39, "standard_error": 0.079, "cells": 128, "mean_from_the_stack_with_no_layer": -0.126}, "r2SCAN": {"vacuum_step_hafnia_less_silica_eV": -2.196, "slab_gap_eV": 2.763, "highest_filled_state_shares": {"O": 0.95, "Si": 0.04, "Hf": 0.0, "Ga": 0.0, "Ba": 0.0}, "lowest_empty_state_shares": {"O": 0.51, "Si": 0.02, "Hf": 0.13, "Ga": 0.33, "Ba": 0.02}, "threshold_shift_V": 0.672, "largest_force_left_eV_per_angstrom": 0.047, "dopants": {"Ba": {"effective_coordination_number": 5.62, "oxygen_bond_angstrom": 2.76, "share_of_its_oxygens_on_Si": 0.67, "share_of_its_oxygens_on_Hf": 0.33}, "Ga": {"effective_coordination_number": 3.88, "oxygen_bond_angstrom": 1.855, "share_of_its_oxygens_on_Si": 0.5, "share_of_its_oxygens_on_Hf": 0.44}}, "Si_O_Si_bridges": 42, "oxygens_on_one_Si": 13, "O_O_bonds": 0}, "structure_from_the_learned_potentials": {"cell_angstrom": [10.5, 10.5, 29.0], "elements": "O Si Si O O O Si O O O O Si O Si Si O Si Si O O O Si Si O O O O O O O O O Si O O O Si Si O O O Si O O O O Si O Si O Si O O O O Si O O Si Si O O Si Si O O Si O Si O O O Hf O O Hf O O Hf O O O Hf Hf Hf O O Hf O O Hf O O Hf O O O Hf O O O O O O Hf Hf O O O O O O O O O O O Hf Hf O O O O O O Hf Hf O O Hf O O Hf Hf Hf O O O O Hf O Hf Hf Hf O O O Ga Ga O Ga O Ba O Ga O Ba O O O O Ga Ga", "tags": "1101111001111010111110111011011110010100000000110000011001111100100100001221221122211221221112221111111221112112122212211121221222112222211112211111111111111111111", "positions_angstrom": [[1.424, 2.416, 9.619], [1.934, 8.666, 9.536], [0.545, 3.571, 8.897], [9.386, 7.054, 14.51], [8.559, 5.185, 11.924], [8.532, 2.028, 9.891], [3.617, 10.001, 11.577], [4.433, 6.752, 5.31], [5.133, 9.379, 5.806], [10.343, 0.516, 10.507], [4.833, 5.472, 9.575], [9.634, 5.642, 10.828], [2.09, 3.398, 18.11], [8.955, 9.348, 6.946], [8.528, 8.35, 13.937], [5.259, 4.156, 5.366], [8.743, 10.162, 16.539], [0.167, 8.119, 11.941], [2.152, 0.216, 15.262], [5.98, 1.87, 10.174], [7.484, 2.91, 12.251], [8.358, 6.497, 8.2], [2.26, 1.867, 15.416], [2.965, 8.616, 10.92], [2.445, 0.721, 11.564], [4.256, 7.725, 7.747], [8.91, 6.558, 9.716], [3.658, 2.056, 16.223], [6.817, 6.023, 8.124], [9.204, 8.658, 12.481], [7.701, 0.862, 16.744], [10.476, 4.476, 10.106], [5.932, 0.34, 9.561], [9.848, 2.943, 7.922], [9.446, 10.3, 8.16], [7.674, 4.808, 14.342], [4.066, 5.213, 5.744], [1.442, 0.894, 10.264], [5.896, 3.523, 7.776], [5.955, 1.586, 5.85], [10.474, 4.151, 5.633], [6.244, 3.152, 6.23], [1.408, 8.662, 7.983], [2.59, 8.597, 5.742], [10.284, 9.016, 6.021], [8.441, 7.936, 7.52], [7.278, 2.709, 10.636], [2.146, 10.338, 9.295], [6.064, 0.06, 6.464], [7.864, 3.404, 6.044], [1.165, 8.214, 6.45], [2.559, 4.74, 5.296], [1.379, 4.453, 7.799], [7.478, 10.251, 9.774], [2.131, 2.932, 14.192], [1.242, 4.994, 6.248], [0.971, 6.608, 6.279], [2.565, 6.81, 9.373], [8.388, 4.033, 13.052], [8.98, 0.474, 9.582], [4.843, 10.162, 10.488], [7.078, 4.195, 10.008], [9.262, 3.897, 6.708], [3.867, 6.323, 8.537], [0.525, 8.54, 10.437], [5.434, 0.229, 7.964], [4.122, 8.143, 6.149], [0.198, 6.465, 11.74], [6.134, 4.733, 8.837], [9.126, 5.378, 7.35], [7.634, 10.082, 6.307], [3.843, 5.244, 7.343], [3.816, 2.22, 18.28], [5.542, 7.592, 21.887], [5.54, 10.316, 21.694], [0.412, 2.254, 18.203], [9.041, 7.592, 21.886], [7.293, 5.106, 23.648], [0.446, 7.297, 18.237], [7.232, 6.519, 16.259], [9.044, 10.315, 21.694], [0.29, 2.665, 23.698], [9.041, 3.813, 23.275], [9.05, 4.72, 19.553], [7.137, 2.183, 18.259], [3.79, 5.107, 23.649], [9.039, 2.342, 21.886], [3.848, 7.462, 18.338], [3.79, 7.915, 23.701], [7.291, 2.664, 23.704], [9.018, 9.939, 19.632], [0.812, 2.326, 16.144], [9.12, 6.231, 18.023], [9.042, 9.062, 23.277], [0.292, 7.914, 23.7], [0.292, 10.357, 23.651], [8.5, 8.959, 17.654], [2.083, 4.789, 19.604], [5.587, 8.66, 18.001], [9.776, 3.441, 13.558], [7.334, 6.171, 19.976], [7.333, 8.833, 19.876], [0.178, 0.902, 19.919], [0.29, 5.107, 23.649], [2.042, 3.812, 23.275], [7.17, 7.344, 18.275], [3.756, 6.197, 20.055], [5.43, 0.864, 18.144], [7.291, 10.355, 23.651], [3.821, 8.908, 19.842], [4.822, 5.795, 14.039], [9.043, 5.066, 21.691], [3.839, 3.656, 19.835], [2.042, 10.315, 21.694], [5.542, 5.066, 21.692], [5.542, 2.341, 21.888], [7.441, 0.915, 19.864], [5.542, 3.813, 23.276], [7.291, 6.477, 22.175], [2.107, 6.186, 18.078], [0.282, 3.666, 19.763], [0.319, 6.169, 20.007], [2.042, 2.341, 21.886], [9.009, 3.082, 18.025], [3.791, 2.665, 23.701], [3.791, 1.226, 22.177], [5.541, 4.753, 19.598], [7.292, 7.914, 23.703], [2.04, 5.066, 21.692], [2.041, 9.062, 23.276], [7.297, 3.651, 19.795], [0.188, 8.815, 19.578], [0.29, 6.476, 22.174], [5.542, 9.063, 23.277], [0.29, 1.226, 22.176], [2.041, 7.593, 21.884], [3.791, 10.356, 23.652], [2.063, 0.832, 18.058], [5.465, 6.154, 18.172], [2.088, 10.082, 19.635], [1.194, 8.286, 13.181], [7.29, 1.227, 22.177], [3.791, 6.477, 22.174], [5.558, 9.99, 19.582], [3.865, 7.579, 16.255], [4.196, 9.767, 13.028], [1.936, 5.879, 14.431], [1.333, 9.876, 16.642], [3.518, 6.248, 15.177], [10.171, 0.197, 17.193], [0.755, 7.273, 14.663], [10.431, 4.996, 15.982], [4.916, 10.006, 15.28], [2.141, 8.789, 18.018], [6.475, 6.284, 14.541], [0.568, 8.15, 16.262], [3.012, 6.107, 11.86], [8.707, 9.601, 15.006], [6.979, 7.927, 13.862], [5.554, 3.393, 17.96], [3.718, 0.943, 20.042], [8.823, 5.711, 15.832], [0.57, 3.743, 14.804]]}, "structure_after_r2SCAN": {"cell_angstrom": [10.5, 10.5, 29.0], "elements": "O Si Si O O O Si O O O O Si O Si Si O Si Si O O O Si Si O O O O O O O O O Si O O O Si Si O O O Si O O O O Si O Si O Si O O O O Si O O Si Si O O Si Si O O Si O Si O O O Hf O O Hf O O Hf O O O Hf Hf Hf O O Hf O O Hf O O Hf O O O Hf O O O O O O Hf Hf O O O O O O O O O O O Hf Hf O O O O O O Hf Hf O O Hf O O Hf Hf Hf O O O O Hf O Hf Hf Hf O O O Ga Ga O Ga O Ba O Ga O Ba O O O O Ga Ga", "tags": "1101111001111010111110111011011110010100000000110000011001111100100100001221221122211221221112221111111221112112122212211121221222112222211112211111111111111111111", "positions_angstrom": [[1.421, 2.402, 9.607], [1.928, 8.657, 9.525], [0.545, 3.571, 8.897], [9.34, 6.82, 14.355], [8.577, 5.082, 11.93], [8.502, 2.014, 9.84], [3.601, 9.983, 11.553], [4.433, 6.752, 5.31], [5.133, 9.379, 5.806], [10.324, 0.509, 10.503], [4.833, 5.478, 9.576], [9.616, 5.593, 10.821], [2.065, 3.068, 17.984], [8.955, 9.348, 6.946], [8.48, 8.126, 13.803], [5.259, 4.156, 5.366], [8.716, 9.88, 16.417], [0.161, 8.052, 11.89], [2.084, -0.06, 15.124], [5.934, 1.85, 10.131], [7.433, 2.797, 12.2], [8.358, 6.497, 8.2], [2.214, 1.582, 15.28], [2.955, 8.598, 10.9], [2.433, 0.701, 11.556], [4.256, 7.725, 7.747], [8.883, 6.528, 9.732], [3.614, 1.747, 16.097], [6.817, 6.023, 8.124], [9.159, 8.518, 12.379], [7.677, 0.582, 16.608], [10.457, 4.435, 10.108], [5.92, 0.314, 9.55], [9.848, 2.943, 7.922], [9.446, 10.3, 8.16], [7.652, 4.583, 14.296], [4.066, 5.213, 5.744], [1.426, 0.886, 10.259], [5.896, 3.523, 7.776], [5.955, 1.586, 5.85], [10.474, 4.151, 5.633], [6.244, 3.152, 6.23], [1.408, 8.662, 7.983], [2.59, 8.597, 5.742], [10.284, 9.016, 6.021], [8.441, 7.936, 7.52], [7.238, 2.669, 10.583], [2.139, 10.332, 9.295], [6.064, 0.06, 6.464], [7.864, 3.404, 6.044], [1.165, 8.214, 6.45], [2.559, 4.74, 5.296], [1.379, 4.453, 7.799], [7.467, 10.238, 9.783], [2.108, 2.69, 14.095], [1.242, 4.994, 6.248], [0.971, 6.608, 6.279], [2.555, 6.804, 9.352], [8.387, 3.867, 12.988], [8.966, 0.461, 9.574], [4.842, 10.132, 10.483], [7.051, 4.178, 10.02], [9.262, 3.897, 6.708], [3.867, 6.323, 8.537], [0.519, 8.516, 10.409], [5.434, 0.229, 7.964], [4.122, 8.143, 6.149], [0.211, 6.403, 11.701], [6.134, 4.733, 8.837], [9.126, 5.378, 7.35], [7.634, 10.082, 6.307], [3.843, 5.244, 7.343], [3.792, 1.899, 18.14], [5.524, 7.224, 21.737], [5.523, 9.947, 21.543], [0.381, 1.929, 18.074], [9.024, 7.223, 21.735], [7.276, 4.738, 23.498], [0.429, 6.961, 18.073], [7.226, 6.324, 16.136], [9.026, 9.947, 21.544], [0.273, 2.297, 23.548], [9.024, 3.445, 23.125], [9.028, 4.386, 19.402], [7.114, 1.88, 18.121], [3.773, 4.738, 23.498], [9.022, 1.973, 21.735], [3.831, 7.149, 18.191], [3.773, 7.546, 23.55], [7.273, 2.296, 23.553], [9.004, 9.606, 19.478], [0.764, 2.048, 16.021], [9.092, 5.921, 17.885], [9.025, 8.694, 23.127], [0.274, 7.546, 23.55], [0.275, 9.988, 23.5], [8.443, 8.678, 17.516], [2.062, 4.46, 19.455], [5.573, 8.352, 17.866], [9.752, 3.223, 13.474], [7.313, 5.828, 19.833], [7.322, 8.498, 19.749], [0.174, 0.559, 19.791], [0.273, 4.738, 23.498], [2.025, 3.444, 23.124], [7.145, 7.032, 18.142], [3.742, 5.857, 19.904], [5.409, 0.551, 18.006], [7.274, 9.987, 23.5], [3.806, 8.578, 19.696], [4.804, 5.564, 13.95], [9.026, 4.698, 21.54], [3.823, 3.323, 19.696], [2.025, 9.946, 21.543], [5.524, 4.698, 21.542], [5.524, 1.973, 21.738], [7.429, 0.581, 19.708], [5.524, 3.444, 23.125], [7.273, 6.109, 22.024], [2.098, 5.858, 17.922], [0.257, 3.329, 19.631], [0.309, 5.823, 19.852], [2.025, 1.972, 21.735], [8.988, 2.786, 17.883], [3.774, 2.297, 23.551], [3.774, 0.858, 22.026], [5.516, 4.43, 19.443], [7.274, 7.546, 23.552], [2.023, 4.698, 21.542], [2.024, 8.694, 23.126], [7.268, 3.318, 19.66], [0.152, 8.467, 19.422], [0.273, 6.108, 22.024], [5.525, 8.694, 23.127], [0.272, 0.858, 22.025], [2.023, 7.224, 21.734], [3.774, 9.988, 23.501], [2.038, 0.5, 17.908], [5.448, 5.836, 18.018], [2.066, 9.748, 19.488], [1.157, 8.211, 13.155], [7.273, 0.858, 22.026], [3.773, 6.109, 22.024], [5.547, 9.663, 19.433], [3.844, 7.327, 16.13], [4.179, 9.727, 12.999], [1.918, 5.697, 14.259], [1.31, 9.576, 16.506], [3.476, 5.996, 15.063], [10.138, -0.104, 17.099], [0.705, 7.049, 14.513], [10.443, 4.803, 15.848], [4.97, 9.825, 15.223], [2.116, 8.463, 17.878], [6.449, 6.068, 14.443], [0.509, 7.87, 16.144], [3.08, 6.102, 11.782], [8.674, 9.349, 14.889], [6.933, 7.694, 13.72], [5.53, 3.081, 17.809], [3.689, 0.604, 19.894], [8.807, 5.474, 15.69], [0.553, 3.496, 14.707]]}, "run_times": ["melt and quench of 2 cells with the learned potential PET-MAD, 64 runs (163 atoms): 2,168 to 7,586 s each on 4 vCPUs (AMD EPYC, Intel Xeon).", "r²SCAN relaxation, 128 runs (163 atoms): 116 to 710 s each on 16 vCPUs (AMD EPYC, Intel Xeon).", "HSE06 single point, 4 runs (163 atoms): 454 to 679 s each on 16 vCPUs (AMD EPYC)."]}